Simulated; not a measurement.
{"formula": "KSnAsS5", "space_group": "Pbam", "property": "electric field gradients and quadrupole couplings", "method": {"name": "r²SCAN+rVV10", "program": "dft", "known_error": "In our tests on 74 crystals, 83 quadrupole couplings of various elements lay typically 10% from the measured ones, and within 25% four times in five, though small ones can be far off."}, "notes": ["The gradients are for atoms at rest. Vzz is the tensor's principal value of largest size. A coupling is the size of eQVzz/h, for the isotope's tabulated quadrupole moment Q (Stone, IAEA, INDC(NDS)-0833, 2021). A site's number counts its element's sites in the structure's order.", "Spin–orbit coupling is left out, which can move the gradients at and beside Sn. In our tests it moved some heavy elements' by next to nothing, and Bi's in Bi₂Se₃ by over half.", "The remaining notes are on the crystal's structure and ground state.", "The gap in r²SCAN+rVV10 is typically 20 to 30% too narrow, by our tests."], "caution": "Some of these results are doubtful; see the notes after them.", "structure": {"cell": {"a": 8.121, "b": 13.799, "c": 7.44}, "sites": [["K", "4g", 0.1079, 0.339, 0], ["Sn", "4e", 0, 0, 0.233], ["As", "4h", 0.2006, 0.7744, 0.5], ["S", "4g", 0.212, 0.0397, 0], ["S", "4h", 0.1288, 0.4083, 0.5], ["S", "4h", 0.2164, 0.0238, 0.5], ["S", "8i", 0.049, 0.816, 0.263]], "relaxed_in": "r²SCAN+rVV10", "starting_structure": "a measured one from the Crystallography Open Database"}, "values": {"sites": {"K": {"Vzz_1e21_V_per_m2": -1.92, "asymmetry": 0.28, "isotope": "39K", "quadrupole_coupling_size_MHz": 2.79, "highest_NQR_line_MHz": 1.42}, "Sn": {"Vzz_1e21_V_per_m2": 2.09, "asymmetry": 0.3}, "As": {"Vzz_1e21_V_per_m2": -18.5, "asymmetry": 0.26, "Vzz_axis": "at 60° to its shortest bond (to S)", "isotope": "75As", "quadrupole_coupling_size_MHz": 139, "highest_NQR_line_MHz": 70.4}, "S1": {"Vzz_1e21_V_per_m2": -13.1, "asymmetry": 0.4, "isotope": "33S", "quadrupole_coupling_size_MHz": 21.9, "highest_NQR_line_MHz": 11.2}, "S2": {"Vzz_1e21_V_per_m2": -22.8, "asymmetry": 0.81, "isotope": "33S", "quadrupole_coupling_size_MHz": 38.3, "highest_NQR_line_MHz": 21.2}, "S3": {"Vzz_1e21_V_per_m2": 19.5, "asymmetry": 0.3, "isotope": "33S", "quadrupole_coupling_size_MHz": 32.8, "highest_NQR_line_MHz": 16.7}, "S4": {"Vzz_1e21_V_per_m2": -14.3, "asymmetry": 0.99, "isotope": "33S", "quadrupole_coupling_size_MHz": 23.9, "highest_NQR_line_MHz": 13.8}}}, "ground_state": {"method": "r²SCAN+rVV10", "program": "dft", "energy_above_hull_meV_per_atom": 1, "magnetic_order": "none"}, "notes_on_the_results": {"notes": ["By Löwdin's projections, As's p orbital along the axis of Vzz holds 1.15 electrons, and the two across it 0.82 each on average. These counts move charge from anions to cations, so they compare only between sites with like neighbours, and to about 0.03 electron. In our tests such counts followed large changes of a gradient, but not always those of about 10%.", "Where the asymmetry is near 1, Vzz's sign and axis say little."]}, "run_times": {"this_property": ["r²SCAN+rVV10 single point with electric field gradients (32 atoms, 48 k-points): 24 s on 16 vCPUs (AMD EPYC).", "r²SCAN+rVV10 single point (32 atoms, 48 k-points): 27 s on 16 vCPUs (AMD EPYC).", "Together these used 14 vCPU-minutes."]}}